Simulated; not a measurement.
{"formula": "BiCuNpO6", "space_group": "Cc", "property": "electric field gradients and quadrupole couplings", "method": {"name": "r²SCAN+U (U = 3 eV on Cu)", "program": "dft", "known_error": "In our tests on 74 crystals, none a known magnet or with a U, 83 quadrupole couplings lay typically 10% from the measured ones, but small ones can be far off, and in four salts with nearly degenerate d orbitals Fe's Mössbauer splittings were mostly 1.6 to 3 times too large."}, "notes": ["The gradients are for atoms at rest. Vzz is the tensor's principal value of largest size. A coupling is the size of eQVzz/h, for the isotope's tabulated quadrupole moment Q (Stone, IAEA, INDC(NDS)-0833, 2021, and for Bi arXiv:2503.19488). A site's number counts its element's sites in the structure's order. The gradients are calculated with harder PAW data than usual, which can change the gradients at elements other than Bi by about a tenth.", "Spin–orbit coupling is left out, which can move the gradients at and beside Bi and Np. In our tests it moved some heavy elements' by next to nothing, and Bi's in Bi₂Se₃ by over half.", "The gradients are those of the magnetic state, whose order, uneven filling of the orbitals or slight distortion can give a site a gradient or an asymmetry that the structure's symmetry forbids. Where it makes a site's atoms differ, the largest is given. An NQR line leaves out the hyperfine field of that order, which would split it.", "The remaining notes are on the crystal's structure and ground state.", "In our tests on ten oxides and oxychlorides of divalent Cu, the gap in r²SCAN with a U missed measured ones by 0.4 eV on average, and was from 1.0 too narrow to 0.4 too wide.", "With spin–orbit coupling a gap in r²SCAN+U is usually too narrow, so it needn't be nearer the real one than the gap without.", "r²SCAN+U can choose the wrong magnetic order, or give one to a crystal that really has none.", "Where Cu is beyond divalent, the gap and the moments can be false: r²SCAN with a U gave both to LaCuO₃, whose films are paramagnetic metals (Wang et al., arXiv:2504.07369, 2025).", "With a U, an order of the d orbitals can distort a crystal far more than it really does."], "caution": "The crystal's structure or ground state is in some doubt; see the notes after the results.", "structure": {"cell": {"a": 5.569, "b": 8.943, "c": 10.051, "beta": 92.5}, "sites": [["Bi", "4a", 0, 0.0019, 0], ["Cu", "4a", 0.0224, 0.3166, 0.7497], ["Np", "4a", 0.0139, 0.3451, 0.2483], ["O", "4a", 0.1541, 0.1964, 0.3642], ["O", "4a", 0.16, 0.4844, 0.8647], ["O", "4a", 0.1959, 0.1625, 0.8507], ["O", "4a", 0.3319, 0.3339, 0.1461], ["O", "4a", 0.3639, 0.3068, 0.6229], ["O", "4a", 0.3851, 0.0129, 0.1413]], "relaxed_in": "r²SCAN+U (U = 3 eV on Cu)", "starting_structure": "a calculated one from the Alexandria database"}, "values": {"sites": {"Bi": {"Vzz_1e21_V_per_m2": 8.34, "asymmetry": 0.64, "Vzz_axis": "at 71° to its shortest bond (to O)", "isotope": "209Bi", "quadrupole_coupling_size_MHz": 85.1, "highest_NQR_line_MHz": 13.7}, "Cu": {"Vzz_1e21_V_per_m2": -17.6, "asymmetry": 0.05, "isotope": "63Cu", "quadrupole_coupling_size_MHz": 93.4, "highest_NQR_line_MHz": 46.7}, "Np": {"Vzz_1e21_V_per_m2": null}, "O1": {"Vzz_1e21_V_per_m2": 3.93, "asymmetry": 0.58, "isotope": "17O", "quadrupole_coupling_size_MHz": 2.43, "highest_NQR_line_MHz": 0.69}, "O2": {"Vzz_1e21_V_per_m2": -5.15, "asymmetry": 0.61, "isotope": "17O", "quadrupole_coupling_size_MHz": 3.19, "highest_NQR_line_MHz": 0.9}, "O3": {"Vzz_1e21_V_per_m2": -6.03, "asymmetry": 0.31, "isotope": "17O", "quadrupole_coupling_size_MHz": 3.73, "highest_NQR_line_MHz": 1.1}, "O4": {"Vzz_1e21_V_per_m2": -5.39, "asymmetry": 0.4, "isotope": "17O", "quadrupole_coupling_size_MHz": 3.34, "highest_NQR_line_MHz": 0.972}, "O5": {"Vzz_1e21_V_per_m2": 4.82, "asymmetry": 0.54, "isotope": "17O", "quadrupole_coupling_size_MHz": 2.99, "highest_NQR_line_MHz": 0.852}, "O6": {"Vzz_1e21_V_per_m2": -4.42, "asymmetry": 0.26, "isotope": "17O", "quadrupole_coupling_size_MHz": 2.74, "highest_NQR_line_MHz": 0.81}}}, "ground_state": {"method": "r²SCAN+U", "program": "dft", "energy_above_hull_meV_per_atom": 90, "magnetic_order": "antiferromagnetic"}, "notes_on_the_results": {"notes": ["In 10²¹ V/m², Vzz comes out as +38.8 (asymmetry 0.37) at Np. That isn't given as a value, since the f shell may be partly filled, and this calculation can't be relied on for which of its orbitals are filled.", "By Löwdin's projections, Bi's p orbital along the axis of Vzz holds 0.47 electrons, and the two across it 0.49 each on average. These counts move charge from anions to cations, so they compare only between sites with like neighbours, and to about 0.03 electron. In our tests an imbalance of under 0.2 electron followed the gradient poorly.", "The remaining notes are on the crystal's structure and ground state.", "The crystal's relaxation began in space group P-31c with 18 atoms in the primitive cell, and didn't keep that symmetry.", "The electrons with a U may settle in several states, and this is the lowest that a search found in this cell.", "The ground state's band edges weren't searched for again with spin–orbit coupling, so its gap with that may be too wide."]}, "run_times": {"this_property": ["r²SCAN+U single point with electric field gradients (36 atoms, 90 k-points, spin-polarised, 800 eV cutoff): 13 min on 16 vCPUs (Intel Xeon).", "r²SCAN+U single point (36 atoms, 90 k-points, spin-polarised): 4.4 min on 16 vCPUs (Intel Xeon).", "Together these used 4.5 vCPU-hours."]}}